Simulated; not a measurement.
{"series": "The cleavage of rutile-type crystals on (0 0 1)", "what_changes": "the crystal", "about": "These values are gathered from the members' own records, and the series may have further members that aren't given here. A pair of members is compared in the methods that have both. The methods disagree on it if two put it in opposite orders, each by more than any stated margin, and it's otherwise too close to tell if one is within that margin. Signs are counted likewise. A percentage is null where the mean size is within the margin. Agreement between methods doesn't show that they're right.", "quantities": [{"quantity": "the lowest relaxed work of separation, in J/m²", "methods_and_checks": [{"for": ["MgF2", "SiO2", "TiO2", "GeO2", "SnO2"], "about": "The work of separation is the energy to part the crystal at a cut, per unit area, and so is the sum of the two new faces' energies. The rigid one moves the two sides apart with no atom relaxed, and the traction is its slope with the opening. r²SCAN relaxed a member in VASP 6.6.1 (a patched build), and any other functional is a single point on its structures, strained to its own lattice but for HSE06 and r²SCAN+rVV10. On the cases calculated so far, the main method missed its check against published measurements, most of them taken from abstracts or at second hand: Griffith's toughness was off by 31% (0.18 MPa√m) at the median of 37 measured planes of brittle crystals, and too low in 25, and the order was right in 92% of the pairs whose measurements differ by over 30%. The plane of lowest toughness was one that is seen to cleave most readily in 36 of 47 crystals."}, {"for": ["RuO2", "IrO2"], "about": "The work of separation is the energy to part the crystal at a cut, per unit area, and so is the sum of the two new faces' energies. The rigid one moves the two sides apart with no atom relaxed, and the traction is its slope with the opening. r²SCAN relaxed a member in VASP 6.6.1 (a patched build), and any other functional is a single point on its structures, strained to its own lattice but for HSE06 and r²SCAN+rVV10. The main method missed its check against published measurements, most of them taken from abstracts or at second hand: Griffith's toughness was off by 64% (1.3 MPa√m) at the median of 12 measured planes of metallic crystals, and too low in 9, as plastic flow adds to the real one, and the order was right in 60% of the pairs whose measurements differ by over 30%. The plane of lowest toughness was one that is seen to cleave most readily in 36 of 47 crystals."}], "members": [{"member": "MgF2", "r2SCAN": 2.35, "PBEsol": 2.09, "r2SCAN+rVV10": 2.58, "HSE06": 2.07}, {"member": "SiO2", "note": "The narrow slab's relaxation reaches its held middle, whose bonds changed by up to 1.5% and whose forces reach 0.8 eV/Å. So a thicker slab may give a lower work.", "r2SCAN": 4.42, "PBEsol": 4.31, "r2SCAN+rVV10": 5.02, "HSE06": 4.11}, {"member": "TiO2", "note": "The narrow slab's relaxation reaches its held middle, whose bonds changed by up to 3.1% and whose forces reach 1.7 eV/Å. So a thicker slab may give a lower work. The wider slab's relaxation reaches its held middle, whose bonds changed by up to 2.3% and whose forces reach 0.9 eV/Å. So a thicker slab may give a lower work.", "r2SCAN": 2.98, "PBEsol": 2.73, "r2SCAN+rVV10": 3.45, "HSE06": 2.74}, {"member": "GeO2", "note": "The narrow slab's relaxation reaches its held middle, whose bonds changed by up to 1.5% and whose forces reach 0.7 eV/Å. So a thicker slab may give a lower work.", "r2SCAN": 3.68, "PBEsol": 3.27, "r2SCAN+rVV10": 4.22, "HSE06": 3.29}, {"member": "RuO2", "note": "So no moments are included. ", "r2SCAN": 3.98, "PBEsol": 3.92, "RPBE": 2.63, "r2SCAN+rVV10": 4.51}, {"member": "SnO2", "note": "The narrow slab's relaxation reaches its held middle, whose bonds changed by up to 1.2% and whose forces reach 0.6 eV/Å. So a thicker slab may give a lower work.", "r2SCAN": 4.12, "PBEsol": 3.66, "r2SCAN+rVV10": 4.55, "HSE06": 3.84}, {"member": "IrO2", "note": "From either of two starts, a single point for PBEsol's value kept under half the moments of the state that it repeats, so it may be another magnetic state's. From either of two starts, a single point for RPBE's value kept under half the moments of the state that it repeats, so it may be another magnetic state's. r²SCAN gave the host's atoms at the faces moments of up to 1.53 μB, though the crystal isn't a magnet. It tends to overstate metals' magnetism. The wider slab's relaxation reaches its held middle, whose bonds changed by up to 0.8% and whose forces reach 0.6 eV/Å. So a thicker slab may give a lower work.", "r2SCAN": 5.26, "PBEsol": 4.95, "RPBE": 3.4, "r2SCAN+rVV10": 5.87}], "agreement": {"margin": 0.03, "all methods": {"on_each_member's_sign": {"agree": 7, "disagree": 0}, "on_each_pair's_order": {"agree": 20, "disagree": 1}}, "PBEsol against r2SCAN": {"on_each_member's_sign": {"agree": 7, "disagree": 0}, "on_each_pair's_order": {"agree": 20, "disagree": 1}, "mean_difference": -0.266, "mean_absolute_difference_as_percent_of_the_mean_size": 6.9, "mean_absolute_difference_in_changes_between_members_as_percent_of_their_mean_size": 15.4}, "r2SCAN+rVV10 against r2SCAN": {"on_each_member's_sign": {"agree": 7, "disagree": 0}, "on_each_pair's_order": {"agree": 21, "disagree": 0}, "mean_difference": 0.487, "mean_absolute_difference_as_percent_of_the_mean_size": 12.7, "mean_absolute_difference_in_changes_between_members_as_percent_of_their_mean_size": 12.9}, "HSE06 against r2SCAN": {"on_each_member's_sign": {"agree": 5, "disagree": 0}, "on_each_pair's_order": {"agree": 10, "disagree": 0}, "mean_difference": -0.3, "mean_absolute_difference_as_percent_of_the_mean_size": 8.5, "mean_absolute_difference_in_changes_between_members_as_percent_of_their_mean_size": 6.3}, "RPBE against r2SCAN": {"on_each_member's_sign": {"agree": 2, "disagree": 0}, "on_each_pair's_order": {"agree": 1, "disagree": 0}, "mean_difference": -1.6, "mean_absolute_difference_as_percent_of_the_mean_size": 34.7, "mean_absolute_difference_in_changes_between_members_as_percent_of_their_mean_size": 39.8}}}, {"quantity": "the rigid work of separation, in J/m²", "methods_and_checks": [{"for": ["MgF2", "SiO2", "TiO2", "GeO2", "SnO2"], "about": "The work of separation is the energy to part the crystal at a cut, per unit area, and so is the sum of the two new faces' energies. The rigid one moves the two sides apart with no atom relaxed, and the traction is its slope with the opening. r²SCAN relaxed a member in VASP 6.6.1 (a patched build), and any other functional is a single point on its structures, strained to its own lattice but for HSE06 and r²SCAN+rVV10. On the cases calculated so far, the main method missed its check against published measurements, most of them taken from abstracts or at second hand: Griffith's toughness was off by 31% (0.18 MPa√m) at the median of 37 measured planes of brittle crystals, and too low in 25, and the order was right in 92% of the pairs whose measurements differ by over 30%. The plane of lowest toughness was one that is seen to cleave most readily in 36 of 47 crystals."}, {"for": ["RuO2", "IrO2"], "about": "The work of separation is the energy to part the crystal at a cut, per unit area, and so is the sum of the two new faces' energies. The rigid one moves the two sides apart with no atom relaxed, and the traction is its slope with the opening. r²SCAN relaxed a member in VASP 6.6.1 (a patched build), and any other functional is a single point on its structures, strained to its own lattice but for HSE06 and r²SCAN+rVV10. The main method missed its check against published measurements, most of them taken from abstracts or at second hand: Griffith's toughness was off by 64% (1.3 MPa√m) at the median of 12 measured planes of metallic crystals, and too low in 9, as plastic flow adds to the real one, and the order was right in 60% of the pairs whose measurements differ by over 30%. The plane of lowest toughness was one that is seen to cleave most readily in 36 of 47 crystals."}], "members": [{"member": "MgF2", "r2SCAN": 2.97, "PBEsol": 2.7, "r2SCAN+rVV10": 3.2}, {"member": "SiO2", "note": "The narrow slab's relaxation reaches its held middle, whose bonds changed by up to 1.5% and whose forces reach 0.8 eV/Å. So a thicker slab may give a lower work.", "r2SCAN": 9.62, "PBEsol": 9.15, "r2SCAN+rVV10": 10.14}, {"member": "TiO2", "note": "The narrow slab's relaxation reaches its held middle, whose bonds changed by up to 3.1% and whose forces reach 1.7 eV/Å. So a thicker slab may give a lower work. The wider slab's relaxation reaches its held middle, whose bonds changed by up to 2.3% and whose forces reach 0.9 eV/Å. So a thicker slab may give a lower work.", "r2SCAN": 5.48, "PBEsol": 5.13, "r2SCAN+rVV10": 5.9}, {"member": "GeO2", "note": "The narrow slab's relaxation reaches its held middle, whose bonds changed by up to 1.5% and whose forces reach 0.7 eV/Å. So a thicker slab may give a lower work.", "r2SCAN": 6.71, "PBEsol": 6.27, "r2SCAN+rVV10": 7.21}, {"member": "RuO2", "note": "So no moments are included. ", "r2SCAN": 5.23, "PBEsol": 5.14, "RPBE": 3.85, "r2SCAN+rVV10": 5.77}, {"member": "SnO2", "note": "The narrow slab's relaxation reaches its held middle, whose bonds changed by up to 1.2% and whose forces reach 0.6 eV/Å. So a thicker slab may give a lower work.", "r2SCAN": 5.3, "PBEsol": 4.94, "r2SCAN+rVV10": 5.7}, {"member": "IrO2", "note": "From either of two starts, a single point for PBEsol's value kept under half the moments of the state that it repeats, so it may be another magnetic state's. From either of two starts, a single point for RPBE's value kept under half the moments of the state that it repeats, so it may be another magnetic state's. r²SCAN gave the host's atoms at the faces moments of up to 1.53 μB, though the crystal isn't a magnet. It tends to overstate metals' magnetism. The wider slab's relaxation reaches its held middle, whose bonds changed by up to 0.8% and whose forces reach 0.6 eV/Å. So a thicker slab may give a lower work.", "r2SCAN": 6.33, "PBEsol": 6.28, "RPBE": 4.82, "r2SCAN+rVV10": 6.88}], "agreement": {"margin": 0.03, "all methods": {"on_each_member's_sign": {"agree": 7, "disagree": 0}, "on_each_pair's_order": {"agree": 18, "disagree": 1, "too_close_to_tell": 2}}, "PBEsol against r2SCAN": {"on_each_member's_sign": {"agree": 7, "disagree": 0}, "on_each_pair's_order": {"agree": 18, "disagree": 1, "too_close_to_tell": 2}, "mean_difference": -0.29, "mean_absolute_difference_as_percent_of_the_mean_size": 4.9, "mean_absolute_difference_in_changes_between_members_as_percent_of_their_mean_size": 8.6}, "r2SCAN+rVV10 against r2SCAN": {"on_each_member's_sign": {"agree": 7, "disagree": 0}, "on_each_pair's_order": {"agree": 20, "disagree": 1}, "mean_difference": 0.451, "mean_absolute_difference_as_percent_of_the_mean_size": 7.6, "mean_absolute_difference_in_changes_between_members_as_percent_of_their_mean_size": 5.6}, "RPBE against r2SCAN": {"on_each_member's_sign": {"agree": 2, "disagree": 0}, "on_each_pair's_order": {"agree": 1, "disagree": 0}, "mean_difference": -1.45, "mean_absolute_difference_as_percent_of_the_mean_size": 25.0, "mean_absolute_difference_in_changes_between_members_as_percent_of_their_mean_size": 11.8}}}, {"quantity": "the peak of the rigid traction, in GPa", "methods_and_checks": [{"for": ["MgF2", "SiO2", "TiO2", "GeO2", "SnO2"], "about": "The work of separation is the energy to part the crystal at a cut, per unit area, and so is the sum of the two new faces' energies. The rigid one moves the two sides apart with no atom relaxed, and the traction is its slope with the opening. r²SCAN relaxed a member in VASP 6.6.1 (a patched build), and any other functional is a single point on its structures, strained to its own lattice but for HSE06 and r²SCAN+rVV10. On the cases calculated so far, the main method missed its check against published measurements, most of them taken from abstracts or at second hand: Griffith's toughness was off by 31% (0.18 MPa√m) at the median of 37 measured planes of brittle crystals, and too low in 25, and the order was right in 92% of the pairs whose measurements differ by over 30%. The plane of lowest toughness was one that is seen to cleave most readily in 36 of 47 crystals."}, {"for": ["RuO2", "IrO2"], "about": "The work of separation is the energy to part the crystal at a cut, per unit area, and so is the sum of the two new faces' energies. The rigid one moves the two sides apart with no atom relaxed, and the traction is its slope with the opening. r²SCAN relaxed a member in VASP 6.6.1 (a patched build), and any other functional is a single point on its structures, strained to its own lattice but for HSE06 and r²SCAN+rVV10. The main method missed its check against published measurements, most of them taken from abstracts or at second hand: Griffith's toughness was off by 64% (1.3 MPa√m) at the median of 12 measured planes of metallic crystals, and too low in 9, as plastic flow adds to the real one, and the order was right in 60% of the pairs whose measurements differ by over 30%. The plane of lowest toughness was one that is seen to cleave most readily in 36 of 47 crystals."}], "members": [{"member": "MgF2", "r2SCAN": 21.5, "PBEsol": 19.7, "r2SCAN+rVV10": 22.4}, {"member": "SiO2", "note": "The narrow slab's relaxation reaches its held middle, whose bonds changed by up to 1.5% and whose forces reach 0.8 eV/Å. So a thicker slab may give a lower work.", "r2SCAN": 78.4, "PBEsol": 74.0, "r2SCAN+rVV10": 79.6}, {"member": "TiO2", "note": "The narrow slab's relaxation reaches its held middle, whose bonds changed by up to 3.1% and whose forces reach 1.7 eV/Å. So a thicker slab may give a lower work. The wider slab's relaxation reaches its held middle, whose bonds changed by up to 2.3% and whose forces reach 0.9 eV/Å. So a thicker slab may give a lower work.", "r2SCAN": 40.4, "PBEsol": 38.8, "r2SCAN+rVV10": 41.8}, {"member": "GeO2", "note": "The narrow slab's relaxation reaches its held middle, whose bonds changed by up to 1.5% and whose forces reach 0.7 eV/Å. So a thicker slab may give a lower work.", "r2SCAN": 55.3, "PBEsol": 52.5, "r2SCAN+rVV10": 56.8}, {"member": "RuO2", "note": "So no moments are included. ", "r2SCAN": 46.7, "PBEsol": 47.7, "RPBE": 37.6, "r2SCAN+rVV10": 48.5}, {"member": "SnO2", "note": "The narrow slab's relaxation reaches its held middle, whose bonds changed by up to 1.2% and whose forces reach 0.6 eV/Å. So a thicker slab may give a lower work.", "r2SCAN": 41.0, "PBEsol": 38.4, "r2SCAN+rVV10": 42.2}, {"member": "IrO2", "note": "From either of two starts, a single point for PBEsol's value kept under half the moments of the state that it repeats, so it may be another magnetic state's. From either of two starts, a single point for RPBE's value kept under half the moments of the state that it repeats, so it may be another magnetic state's. r²SCAN gave the host's atoms at the faces moments of up to 1.53 μB, though the crystal isn't a magnet. It tends to overstate metals' magnetism. The wider slab's relaxation reaches its held middle, whose bonds changed by up to 0.8% and whose forces reach 0.6 eV/Å. So a thicker slab may give a lower work.", "r2SCAN": 59.2, "PBEsol": 60.7, "RPBE": 49.3, "r2SCAN+rVV10": 61.0}], "agreement": {"margin": 0.3, "all methods": {"on_each_member's_sign": {"agree": 7, "disagree": 0}, "on_each_pair's_order": {"agree": 20, "disagree": 1}}, "PBEsol against r2SCAN": {"on_each_member's_sign": {"agree": 7, "disagree": 0}, "on_each_pair's_order": {"agree": 20, "disagree": 1}, "mean_difference": -1.53, "mean_absolute_difference_as_percent_of_the_mean_size": 4.6, "mean_absolute_difference_in_changes_between_members_as_percent_of_their_mean_size": 11.8}, "r2SCAN+rVV10 against r2SCAN": {"on_each_member's_sign": {"agree": 7, "disagree": 0}, "on_each_pair's_order": {"agree": 21, "disagree": 0}, "mean_difference": 1.4, "mean_absolute_difference_as_percent_of_the_mean_size": 2.9, "mean_absolute_difference_in_changes_between_members_as_percent_of_their_mean_size": 1.9}, "RPBE against r2SCAN": {"on_each_member's_sign": {"agree": 2, "disagree": 0}, "on_each_pair's_order": {"agree": 1, "disagree": 0}, "mean_difference": -9.5, "mean_absolute_difference_as_percent_of_the_mean_size": 17.9, "mean_absolute_difference_in_changes_between_members_as_percent_of_their_mean_size": 6.4}}}, {"quantity": "Griffith's toughness at its least, in MPa√m", "methods_and_checks": [{"for": ["MgF2", "SiO2", "TiO2", "GeO2", "SnO2"], "about": "The work of separation is the energy to part the crystal at a cut, per unit area, and so is the sum of the two new faces' energies. The rigid one moves the two sides apart with no atom relaxed, and the traction is its slope with the opening. r²SCAN relaxed a member in VASP 6.6.1 (a patched build), and any other functional is a single point on its structures, strained to its own lattice but for HSE06 and r²SCAN+rVV10. On the cases calculated so far, the main method missed its check against published measurements, most of them taken from abstracts or at second hand: Griffith's toughness was off by 31% (0.18 MPa√m) at the median of 37 measured planes of brittle crystals, and too low in 25, and the order was right in 92% of the pairs whose measurements differ by over 30%. The plane of lowest toughness was one that is seen to cleave most readily in 36 of 47 crystals."}, {"for": ["RuO2", "IrO2"], "about": "The work of separation is the energy to part the crystal at a cut, per unit area, and so is the sum of the two new faces' energies. The rigid one moves the two sides apart with no atom relaxed, and the traction is its slope with the opening. r²SCAN relaxed a member in VASP 6.6.1 (a patched build), and any other functional is a single point on its structures, strained to its own lattice but for HSE06 and r²SCAN+rVV10. The main method missed its check against published measurements, most of them taken from abstracts or at second hand: Griffith's toughness was off by 64% (1.3 MPa√m) at the median of 12 measured planes of metallic crystals, and too low in 9, as plastic flow adds to the real one, and the order was right in 60% of the pairs whose measurements differ by over 30%. The plane of lowest toughness was one that is seen to cleave most readily in 36 of 47 crystals."}], "members": [{"member": "MgF2", "r2SCAN": 0.63}, {"member": "SiO2", "note": "The narrow slab's relaxation reaches its held middle, whose bonds changed by up to 1.5% and whose forces reach 0.8 eV/Å. So a thicker slab may give a lower work.", "r2SCAN": 1.69}, {"member": "TiO2", "note": "The narrow slab's relaxation reaches its held middle, whose bonds changed by up to 3.1% and whose forces reach 1.7 eV/Å. So a thicker slab may give a lower work. The wider slab's relaxation reaches its held middle, whose bonds changed by up to 2.3% and whose forces reach 0.9 eV/Å. So a thicker slab may give a lower work.", "r2SCAN": 1.07}, {"member": "GeO2", "note": "The narrow slab's relaxation reaches its held middle, whose bonds changed by up to 1.5% and whose forces reach 0.7 eV/Å. So a thicker slab may give a lower work.", "r2SCAN": 1.28}, {"member": "RuO2", "note": "So no moments are included. ", "r2SCAN": 1.26}, {"member": "SnO2", "note": "The narrow slab's relaxation reaches its held middle, whose bonds changed by up to 1.2% and whose forces reach 0.6 eV/Å. So a thicker slab may give a lower work.", "r2SCAN": 1.13}, {"member": "IrO2", "note": "From either of two starts, a single point for PBEsol's value kept under half the moments of the state that it repeats, so it may be another magnetic state's. From either of two starts, a single point for RPBE's value kept under half the moments of the state that it repeats, so it may be another magnetic state's. r²SCAN gave the host's atoms at the faces moments of up to 1.53 μB, though the crystal isn't a magnet. It tends to overstate metals' magnetism. The wider slab's relaxation reaches its held middle, whose bonds changed by up to 0.8% and whose forces reach 0.6 eV/Å. So a thicker slab may give a lower work.", "r2SCAN": 1.51}]}]}